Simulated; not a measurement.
{"formula": "Mg2SiO4", "space_group": "P-3m1", "property": "surface energy and band edges", "of": {"face": "(1 1 -2 1)", "terminations": ["O, with 2 O at 0.12 Å beneath it as cut", "O, with Mg at 0.40 Å beneath it as cut"]}, "method": {"name": "r²SCAN on a slab", "program": "dft"}, "notes": ["The cut parts a slightly buckled plane of atoms, and a face that ends in the whole plane can have very different values.", "The cut breaks 17.3 Mg–O (2.05 to 2.21 Å) and 1.7 Si–O (1.65 Å) bonds per nm², for the two new faces together.", "The slab's two sides differ, so its energy and stress are their means, and any pair of numbers is in the order of the terminations.", "The slab is bare and stoichiometric. A learned potential (PET-OMat) chose its cut.", "The remaining notes are on the crystal's structure and ground state.", "A real form can lie above another if it is made at high pressure or temperature. DFT can also misrank two forms, as r²SCAN puts rutile above anatase, and hcp Co above bcc.", "The gap in r²SCAN is typically 20 to 30% too narrow, by our tests."], "caution": "Some of these results are doubtful; see the notes after them.", "structure": {"cell": {"a": 5.939, "c": 4.777}, "sites": [["Mg", "1a", 0, 0, 0], ["Mg", "3f", 0.5, 0, 0.5], ["Si", "2d", "1/3", "2/3", 0.073], ["O", "2d", "1/3", "2/3", 0.735], ["O", "6i", 0.1884, 0.8116, 0.2232]], "relaxed_in": "r²SCAN", "starting_structure": "a calculated one from the Materials Project", "slab": {"atoms": 98, "thickness_A": 17.7, "surface_cell": {"a": 7.62, "b": 7.62, "gamma": 84.9}}}, "values": {"mean_surface_energy_J_per_m2": null, "ionisation_energy_eV": null, "electron_affinity_eV": null}, "ground_state": {"method": "r²SCAN", "program": "dft", "energy_above_hull_meV_per_atom": 66, "magnetic_order": "none"}, "notes_on_the_results": {"notes": ["As cut, the slab has an electric field inside, from a polar cut or from charge that passes between its sides, and it wasn't relaxed. Another termination of this face needn't have one. Such a field tilts a slab's levels, and makes its energy depend on its thickness. So its figures are unreliable, and none is given as a value.", "The remaining notes are on the crystal's structure and ground state.", "The crystal lies 66 meV per atom above another structure of this formula, a measured one (COD 9014297) in space group Pnma."], "on_the_method": {"known_error": "None applies, since it gives no value."}}, "run_times": {"this_property": ["The learned potential PET-OMat, first guess at the structure, which DFT may not use (14 atoms): 6 s on 4 vCPUs (AMD EPYC).", "The learned potential PET-OMat, screening and relaxations of candidate slabs, 4 runs (at most 128 atoms): from 1.9 min (1 face) to 8.7 min (12 faces) on 16 vCPUs (AMD EPYC), summing to 17 min.", "r²SCAN single point, 18 runs: from 12 s (42 atoms, 20 k-points, cell with vacuum) to 5.2 min (98 atoms, 64 k-points, cell with vacuum) on 16 vCPUs (AMD EPYC), summing to 21 min.", "r²SCAN single point, 9 runs: from 10 s (14 atoms, 90 k-points) to 33 s (28 atoms, 20 k-points, cell with vacuum) on 4 vCPUs (AMD EPYC), summing to 2.8 min.", "r²SCAN relaxation in a fixed cell, 8 runs (cell with vacuum): from 12 s (28 atoms, 12 k-points, 5 steps) to 97 s (140 atoms, 6 k-points, 7 steps) on 16 vCPUs (AMD EPYC), summing to 4.4 min.", "r²SCAN single point with band energies, 4 runs (cell with vacuum): from 37 s (42 atoms, 20 k-points, bands at 28 k-points) to 2.9 min (140 atoms, 8 k-points, bands at 18 k-points) on 16 vCPUs (AMD EPYC), summing to 4.9 min.", "r²SCAN single point with band energies, 2 runs (14 atoms, bands at 1 k-point): 5 s (60 k-points) and 6 s (48 k-points) on 4 vCPUs (AMD EPYC).", "HSE06 single point (14 atoms, 48 k-points): 15 s on 16 vCPUs (AMD EPYC).", "HSE06 single point, 4 runs (cell with vacuum): from 1.8 min (28 atoms, 9 k-points) to 28 min (84 atoms, 6 k-points) on 16 vCPUs (AMD EPYC), summing to 38 min.", "Together these used 23 vCPU-hours.", "These runs were for 7 cuts of its faces together."]}}